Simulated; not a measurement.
{"formula": "Ni3FeSn2(PO4)6", "space_group": "R3", "property": "relaxed structure and formation energy", "method": {"name": "r²SCAN+U (U = 2.4 eV on Ni and 2.5 eV on Fe)", "program": "dft", "known_error": "On oxides and halides with a U in our tests, it missed measured formation enthalpies by 0.03 eV per atom and volumes by 1% on average. Its competing phases and elements may have used any of our builds. Put on one zero, their energies agreed within 0.13 meV per atom in nine of ten, but about one magnetic run in fifty ended in another state."}, "notes": ["A learned potential took the relaxation's first steps, and DFT finished it. No distortion of lower symmetry was looked for, except any that an order of spins or orbitals brings, so the crystal may be unstable against one.", "The values with spin–orbit coupling rest on a further run, with no atom moved and the spins started along c. All the others leave it out.", "The hull is built from a list of measured and predicted phases of these elements, in the same method. Most of those were relaxed by a learned potential and then loosely by DFT, which in a few left the potential's cell as it was.", "The energies of the metals with a U, and of O₂, F₂ and Cl₂, each have a shift that is fitted to measured formation enthalpies.", "The states at the Fermi level are averaged over about 0.1 eV.", "A label such as Ni1 counts that element's sites, in the structure's order.", "The formation energy is relative to Ni's fitted energy, Fe's fitted energy, grey Sn, black P (measured enthalpies usually start from red P or else from white P, which lies higher) and O₂'s fitted energy.", "r²SCAN+U can choose the wrong magnetic order, or give one to a crystal that really has none."], "caution": "Some of these results are doubtful; see the notes after them.", "values": {"formation_energy_eV_per_atom": -2.036, "energy_above_hull_meV_per_atom": 110, "band_gap_eV": 0.0, "states_at_fermi_level_per_eV_per_atom": 0.25, "unenhanced_sommerfeld_coefficient_mJ_per_K2_per_mol_of_atoms": 0.6, "density_g_per_cm3": 3.98, "volume_Å3_per_atom": 12.06, "magnetic_order": "ferrimagnetic", "kind_of_order_is_decided_in_this_method": false, "net_moment_μB_per_formula_unit": 2.0, "formation_energy_with_spin_orbit_eV_per_atom": -2.034, "band_gap_with_spin_orbit_eV": 0.0, "states_at_fermi_level_with_spin_orbit_per_eV_per_atom": 0.25, "dimensions_of_bonding": 3, "is_polar": true, "nearest_neighbours_Å": {"P–O": 1.49, "Fe–O": 1.89, "Ni–O": 1.94, "Sn–O": 2.08}, "neighbours": {"Ni1, Ni2 and Ni3": "6 O at 1.94 to 2.13 Å [NiO₆ octahedron, angles 74 to 103°]", "Fe": "6 O (3 at 1.89 and 3 at 2.14 Å) [FeO₆ octahedron, uneven bonds, angles 73 to 104°]", "Sn1 and Sn2": "6 O at 2.08 to 2.10 Å [SnO₆ octahedron, angles 74 to 105°]", "P1 and P2": "4 O at 1.49 to 1.59 Å", "O1, O2 and O8": "1 P at 1.57 to 1.58 Å, 1 Sn at 2.08 to 2.09 Å and 1 Ni at 2.11 to 2.13 Å", "O3": "1 P at 1.59 Å, 1 Sn at 2.10 Å and 1 Fe at 2.14 Å", "O4, O6 and O7": "1 P at 1.49 to 1.50 Å and 1 Ni at 1.94 to 1.95 Å (P–O–Ni 146 to 148°)", "O5": "1 P at 1.51 Å and 1 Fe at 1.89 Å (P–O–Fe 148°)"}, "shortest_distances_of_other_pairs_Å": {"Ni–Sn": 2.95, "Fe–Sn": 3.06}, "lowest_mixture_of_other_formulas": [{"formula": "SnP2O7", "space_group": "P-1", "share_of_atoms": 0.509, "formation_energy_eV_per_atom": -2.341, "structure_is_from": "the Materials Project"}, {"formula": "Ni3(PO4)2", "space_group": "P2_1/c", "share_of_atoms": 0.241, "formation_energy_eV_per_atom": -1.996, "structure_is_from": "the Materials Project"}, {"formula": "NiFeO(PO4)", "space_group": "Pnma", "share_of_atoms": 0.222, "formation_energy_eV_per_atom": -2.005, "structure_is_from": "the Materials Project"}, {"formula": "SnO2", "space_group": "P4_2/mnm", "share_of_atoms": 0.014, "formation_energy_eV_per_atom": -1.968, "structure_is_from": "the Materials Project"}, {"formula": "O2", "share_of_atoms": 0.014}], "energy_above_that_mixture_meV_per_atom": 110}, "structure": {"cell": {"a": 8.61, "c": 20.279}, "sites": [["Ni", "3a", 0, 0, 0], ["Ni", "3a", 0, 0, 0.2065], ["Ni", "3a", 0, 0, 0.4992], ["Fe", "3a", 0, 0, 0.7023], ["Sn", "3a", 0, 0, 0.3535], ["Sn", "3a", 0, 0, 0.8534], ["P", "9b", -0.0006, 0.7031, 0.1032], ["P", "9b", 0.0363, 0.3687, 0.2683], ["O", "9b", -0.0059, 0.8243, 0.4256], ["O", "9b", 0.0068, 0.1762, 0.2818], ["O", "9b", 0.0053, 0.8326, 0.7794], ["O", "9b", 0.0052, 0.7978, 0.1659], ["O", "9b", 0.0143, 0.2065, 0.6633], ["O", "9b", 0.1366, 0.679, 0.708], ["O", "9b", 0.1375, 0.4531, 0.2065], ["O", "9b", 0.1648, 0.4903, 0.5917]], "relaxed_in": "r²SCAN+U (U = 2.4 eV on Ni and 2.5 eV on Fe)", "before_relaxation": {"source": "a calculated one from the Alexandria database", "space_group": "R3", "cell": {"a": 8.69, "c": 20.638}, "sites": [["Ni", "3a", 0, 0, 0], ["Ni", "3a", 0, 0, 0.2064], ["Ni", "3a", 0, 0, 0.4996], ["Fe", "3a", 0, 0, 0.7036], ["Sn", "3a", 0, 0, 0.3536], ["Sn", "3a", 0, 0, 0.8539], ["P", "9b", 0.0005, 0.7034, 0.1027], ["P", "9b", 0.0376, 0.3695, 0.2689], ["O", "9b", 0.0008, 0.8275, 0.4259], ["O", "9b", 0.005, 0.1757, 0.2815], ["O", "9b", 0.0103, 0.8354, 0.7792], ["O", "9b", 0.0123, 0.8014, 0.1645], ["O", "9b", 0.0129, 0.2051, 0.6634], ["O", "9b", 0.1343, 0.6768, 0.708], ["O", "9b", 0.1399, 0.4527, 0.2078], ["O", "9b", 0.1661, 0.488, 0.5923]]}}, "notes_on_the_results": {"notes": ["Through its 6 O, each Ni shares a face with 1 Sn, and corners with 6 P. Through its 6 O, Fe shares a face with 1 Sn, and corners with 6 P. Through its 6 O, Sn1 shares faces with 2 Ni, and corners with 6 P. Through its 6 O, Sn2 shares faces with 1 Ni and 1 Fe, and corners with 6 P. Through its 4 O, each P shares corners with 3 Ni, 1 Fe and 2 Sn.", "No other structure of this formula was found to lie lower.", "The magnetic order is undecided, since the lowest states are too close to rank with confidence.", "The Fe ions lie on a symmetry axis and, by a rough count from the net moment, may have their d level partly filled, and no run started from a Jahn–Teller distortion that alternates from ion to ion. So r²SCAN+U could have missed a gap that needs such a distortion, or an order of the orbitals or charges.", "Occupations of the d shells' natural orbitals, out of 1 for each spin, with U = 2.5 eV on Fe and 2.4 eV on Ni: Ni1, majority 1.00 × 3, 0.99 × 2 and minority 1.00, 0.95 × 2, 0.13 × 2; Ni2, majority 1.00 × 3, 0.99 × 2 and minority 1.00, 0.95 × 2, 0.13 × 2; Ni3, majority 1.00 × 3, 0.97 × 2 and minority 1.00 × 2, 0.99, 0.13 × 2; Fe, majority 1.00, 0.99 × 4 and minority 0.21 × 2, 0.12 × 2, 0.08.", "The electrons with a U may settle in several states, and this is the lowest that a search found in this cell.", "Its Fermi level lies less than 0.1 eV below a gap of about 2.4 eV, with 1 hole between them for every 36 atoms. A functional without exact exchange, or a high symmetry, can spread out a carrier that the real crystal traps.", "The crystal comes out as a metal with its U, which suits insulators: a U favours moments, and an order of charges or orbitals that would open a gap can be missed."]}, "run_times": {"relaxation_and_ground_state": ["The learned potential PET-OMat, first guess at the structure, which DFT may not use (36 atoms): 15 s on 4 vCPUs (AMD EPYC).", "r²SCAN+U single point, 45 runs: from 11 s (36 atoms, 50 k-points, light settings) to 4.7 min (72 atoms, 108 k-points, spin-polarised) on 16 vCPUs (AMD EPYC), summing to 35 min.", "r²SCAN+U single point, 2 runs (36 atoms, 16 k-points, spin-polarised, light settings): 14 to 18 s each on 4 vCPUs (AMD EPYC).", "r²SCAN+U search for the lowest filling of the orbitals, 2 runs (36 atoms, 9 k-points, spin-polarised, light settings): 42 s to 3.6 min each on 4 vCPUs (AMD EPYC).", "r²SCAN+U relaxation, 6 runs (spin-polarised): from 74 s (36 atoms, 98 k-points, 6 steps) to 8.1 min (72 atoms, 60 k-points, 10 steps) on 16 vCPUs (AMD EPYC), summing to 22 min.", "r²SCAN+U single point with band energies, 2 runs (36 atoms, 6×6×6 k-mesh, spin-polarised): 60 s (bands at 11 k-points) and 2.0 min (bands at 90 k-points) on 16 vCPUs (AMD EPYC).", "r²SCAN+U single point with density of states (36 atoms, 50 k-points, 400-point k-mesh for the density of states, spin-polarised): 63 s on 16 vCPUs (AMD EPYC).", "r²SCAN+U+SOC single point with density of states (36 atoms, 50 k-points, 400-point k-mesh for the density of states): 3.7 min on 16 vCPUs (AMD EPYC).", "Together these used 17 vCPU-hours."]}}